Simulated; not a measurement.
{"formula": "Zr3Fe2Cu", "space_group": "P4/mmm", "property": "magnetic ground state among collinear orders", "method": {"name": "r²SCAN", "program": "dft", "known_error": "On metals of V to Ni other than oxides and halides in our tests, it told rightly whether a magnet has a net moment or is an antiferromagnet in 82 of 96, made strong magnets' net moments 14% too large on average, and gave moments to 13 of 22 that have no magnetic order. Its competing phases and elements may have used any of our builds. Put on one zero, their energies agreed within 0.13 meV per atom in nine of ten, but about one magnetic run in fifty ended in another state."}, "notes": ["The moments are spins alone, and a site's is that within a sphere whose radius is about 0.4 of its atom's shortest bond.", "A label such as Zr1 counts that element's sites, in the structure's order.", "r²SCAN puts the magnetic metals Cr, Fe and Co too low in energy beside many of their compounds, so one that has been made can seem unstable, most of all where that element is among its competing phases.", "Plain r²SCAN's moments in the antiferromagnetic metals that we tested were about right where the measured ones are large, but 1 to 2 μB too high where those are about 2 μB or less. Plain r²SCAN also gives moments, small or large, to many metals that have no magnetic order."], "caution": "Some of these results are doubtful; see the notes after them.", "values": {"magnetic_order": "antiferromagnetic", "kind_of_order_is_decided_in_this_method": true, "net_moment_μB_per_formula_unit": 0.0, "site_moments_μB": {"Zr1": [0.53, -0.53], "Zr2": [0.33, -0.33], "Fe": [1.78, -1.78]}, "list_of_orders": [{"order": "the ground state's order (spins opposed in none of the Fe–Fe pairs at 3.23 Å, none at 3.28 Å and all at 6.39 Å)", "energy_meV_per_magnetic_atom": -8.6}, {"order": "parallel spins on Fe with Zr1 opposed", "energy_meV_per_magnetic_atom": 0}, {"order": "spins opposed in none of the Fe–Fe pairs at 3.23 Å, all at 3.28 Å and none at 6.39 Å", "energy_meV_per_magnetic_atom": 14.3}, {"order": "spins opposed in none of the Fe–Fe pairs at 3.23 Å, all at 3.28 Å and all at 6.39 Å", "energy_meV_per_magnetic_atom": 14.6}, {"order": "spins opposed in all of the Fe–Fe pairs at 3.23 Å, none at 3.28 Å and none at 6.39 Å (1.2 μB on Fe)", "energy_meV_per_magnetic_atom": 157}]}, "structure": {"cell": {"a": 3.223, "c": 9.715}, "sites": [["Zr", "1a", 0, 0, 0], ["Zr", "2g", 0, 0, 0.3249], ["Fe", "2h", 0.5, 0.5, 0.169], ["Cu", "1d", 0.5, 0.5, 0.5]], "relaxed_in": "r²SCAN", "starting_structure": "a calculated one from the Alexandria database"}, "ground_state": {"method": "r²SCAN", "program": "dft", "energy_above_hull_meV_per_atom": 92}, "notes_on_the_results": {"notes": ["By their coarse meshes of k-points, the list's energies can be several meV off.", "Spins are parallel out to 5.62 Å, and opposed in 1/5 of the Fe–Fe pairs at 6.44 Å and in 1/3 at 7.20 Å. The spins form (001) layers 3.3 to 6.4 Å apart, two up and two down.", "This is the lowest state found from 19 collinear starts. The list's distances and energies, per Fe, are from rougher runs with fewer k-points, on the structure relaxed from parallel spins. With the two compared states relaxed and with the full k-points, this state lies 7.7 meV per Fe below the state whose large Fe spins are parallel. The list leaves out further states, from +66 up."]}}